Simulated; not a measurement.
{"formula": "La2YNi", "space_group": "Cmcm", "property": "electric field gradients and quadrupole couplings", "method": {"name": "r²SCAN", "program": "our DFT code", "known_error": "In our tests on 74 crystals, none a known magnet or with a U, 83 quadrupole couplings lay typically 10% from the measured ones, but small ones can be far off, and in four salts with nearly degenerate d orbitals Fe's Mössbauer splittings were mostly 1.6 to 3 times too large."}, "notes": ["The gradients are for atoms at rest. Vzz is the tensor's principal value of largest size. A coupling is the size of eQVzz/h, for the isotope's tabulated quadrupole moment Q (Stone, IAEA, INDC(NDS)-0833, 2021).", "The gradient at Ni is less sure than the known error says. In our repeats of gradients over 0.3 × 10²¹ V/m² that passed our other checks, our DFT code's and VASP's sizes differed by over a quarter at 17 of 48 sites of Ni and 12 of 44 of Ir, against 4% of all others.", "The gradients are those of the magnetic state, whose order, uneven filling of the orbitals or slight distortion can give a site a gradient or an asymmetry that the structure's symmetry forbids. Where it makes a site's atoms differ, the largest is given. An NQR line leaves out the hyperfine field of that order, which would split it."], "caution": "Some of these results are doubtful; see the notes after them.", "structure": {"cell": {"a": 5.044, "b": 11.978, "c": 7.613}, "sites": [["La", "8f", 0, 0.1512, 0.0312], ["Y", "4c", 0, 0.4679, 0.25], ["Ni", "4c", 0, 0.6987, 0.25]], "relaxed_in": "r²SCAN", "starting_structure": "a calculated one from the Alexandria database"}, "values": {"sites": {"La": {"Vzz_1e21_V_per_m2": -4.31, "asymmetry": 0.62, "Vzz_axis": "along a", "isotope": "139La", "quadrupole_coupling_size_MHz": 21.4, "highest_NQR_line_MHz": 4.41}, "Y": {"Vzz_1e21_V_per_m2": 5.18, "asymmetry": 0.22}, "Ni": {"Vzz_1e21_V_per_m2": 2.79, "asymmetry": 0.48, "isotope": "61Ni", "quadrupole_coupling_size_MHz": 10.9, "highest_NQR_line_MHz": 5.67}}}, "ground_state": {"method": "r²SCAN", "program": "our DFT code", "energy_above_hull_meV_per_atom": 67, "magnetic_order": "ferromagnetic"}, "notes_on_the_results": {"notes": ["At Y and Ni, a coarser mesh of k-points may change the gradient by up to a quarter, or by 0.04 × 10²¹ V/m² where it is small.", "The remaining notes are on the crystal's structure and ground state.", "Another structure of this formula, one from Alexandria in space group Pnma, lies 41 meV per atom below the crystal.", "DFT often gives a metal weak moments that the real one lacks, so this one's may not be real."]}, "run_times": {"this_property": ["Our DFT code, r²SCAN single point with electric field gradients, 2 runs (8 atoms, spin-polarised): 1.7 min (960 k-points) and 2.5 min (1,764 k-points) on 16 vCPUs (Intel Xeon)."]}}